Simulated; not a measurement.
{"formula": "Na4VO4", "space_group": "P-1", "property": "magnetic ordering temperature, exchange couplings and magnons", "method": {"name": "r²SCAN+U (U = 1 eV on V) fit to collinear orders' energies, with a classical Monte Carlo", "program": "The DFT code and UppASD 6.0.2", "known_error": "On oxides and fluorides with a U it was mostly too low, and came within a quarter of the measured ordering temperature for 7 of 9 in our first test but only 1 of 11 in a second, where it gave 0.1 to 2 times the measured one, and it was far too high for a ferromagnetic iodide."}, "notes": ["The couplings are from the energies of collinear orders, with the relaxed crystal held. 24 runs were made, in cells of up to 36 atoms. The k-meshes have 40 to 75 points.", "The magnons are from linear spin-wave theory without anisotropy.", "The Curie–Weiss temperature is much rougher than an ordering temperature, and can have the wrong sign where couplings compete.", "A coupling's neighbours are the number of such pairs that an atom of its first site has, on average.", "With the same couplings, quantum spins S would have mean-field and Curie–Weiss temperatures (S + 1)/S times as large as these classical ones.", "With a U the couplings and magnons may still be too strong. Classical spins order too low, which can hide that in the temperature.", "The remaining notes are on the crystal's structure and ground state.", "r²SCAN+U can choose the wrong magnetic order, or give one to a crystal that really has none.", "A U can give moments to a compound with one d electron that really has none, as it does the metal SrVO₃, and VO₂, whose ions really pair."], "values": {"neel_temperature_K": 3.4, "mean_field_temperature_K": 4.9, "curie_weiss_temperature_K": -3.3, "model_keeps_the_order": true, "magnon_bandwidth_meV": 3.0, "fastest_magnon_speed_km_per_s": 1.3, "slowest_magnon_speed_km_per_s": 0.74, "mean_spins_with_what_they_induce_μB": {"V": 1.0}, "chief_couplings": [{"pair": "V–V", "distance_Å": 4.89, "neighbours": 1, "spins": "opposed", "J_meV": -0.49}, {"pair": "V–V", "distance_Å": 5.01, "neighbours": 1, "spins": "parallel", "J_meV": 0.06}, {"pair": "V–V", "distance_Å": 5.18, "neighbours": 1, "spins": "opposed", "J_meV": -0.15}, {"pair": "V–V", "distance_Å": 5.25, "neighbours": 1, "spins": "opposed", "J_meV": 0.04}, {"pair": "V–V", "distance_Å": 5.59, "neighbours": 1, "spins": "opposed", "J_meV": -0.04}, {"pair": "V–V", "distance_Å": 5.72, "neighbours": 2, "spins": "opposed", "J_meV": -0.07}, {"pair": "V–V", "distance_Å": 5.72, "neighbours": 2, "spins": "parallel", "J_meV": -0.01}, {"pair": "V–V", "distance_Å": 6.45, "neighbours": 2, "spins": "opposed", "J_meV": -0.15}, {"pair": "V–V", "distance_Å": 6.52, "neighbours": 1, "spins": "parallel", "J_meV": 0.03}, {"pair": "V–V", "distance_Å": 6.72, "neighbours": 1, "spins": "parallel", "J_meV": 0.11}, {"pair": "V–V", "distance_Å": 7.05, "neighbours": 1, "spins": "parallel", "J_meV": 0.02}, {"pair": "V–V", "distance_Å": 8.52, "neighbours": 2, "spins": "parallel", "J_meV": 0.0}]}, "structure": {"cell": {"a": 5.71, "b": 5.723, "c": 8.521, "alpha": 86.15, "beta": 70.88, "gamma": 68.69}, "sites": [["Na", "2i", 0.0441, 0.2319, 0.4344], ["Na", "2i", 0.2139, 0.7612, 0.1797], ["Na", "2i", 0.226, 0.254, 0.0146], ["Na", "2i", 0.4478, 0.264, 0.6048], ["V", "2i", 0.4016, 0.7823, 0.7562], ["O", "2i", 0.1957, 0.9815, 0.642], ["O", "2i", 0.2219, 0.641, 0.9202], ["O", "2i", 0.3211, 0.4734, 0.376], ["O", "2i", 0.4365, 0.0239, 0.1995]], "relaxed_in": "r²SCAN+U (U = 1 eV on V)", "starting_structure": "a calculated one from the Materials Project"}, "ground_state": {"method": "r²SCAN+U", "program": "dft", "energy_above_hull_meV_per_atom": 0, "magnetic_order": "antiferromagnetic"}, "notes_on_the_results": {"notes": ["They are fitted to E = −Σ J e·e over pairs of unit vectors, so a positive J favours parallel spins. There are 13 couplings, out to 8.6 Å, which take in those of longer bonds. Of the couplings, 1 is too small to tell from none, and taken as none. The fit has no separate term for 2 bonds within that reach, the shortest at 7.96 Å, so their couplings are either missing or taken in by others. The fit misses the energies by 0.00 meV per spin, where those energies span 1.2 meV per spin.", "All of one atom's couplings add up to: V +1.28 meV. In such a sum each counts as positive where it favours this order. In the model, parallel spins lie 1.1 meV per spin above this order, with the structure held.", "In the model this order is stable against every small turn, so no spiral, canting or other order lies lower."]}, "run_times": {"this_property": ["r²SCAN+U single point, 24 runs (spin-polarised): from 11 s to 81 s (both of those: 36 atoms, 45 k-points) on 16 vCPUs, summing to 12 min.", "UppASD, classical Heisenberg Monte Carlo temperature scan with the model's ground state and spin waves (4 spins and 32 couplings per cell, supercells of some thousands of spins): 18 s on 16 vCPUs (AMD EPYC).", "Together these used 3.4 vCPU-hours."]}}